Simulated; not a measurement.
{"formula": "C18H14N2O4", "space_group": "P-1", "property": "refractive index and optical absorption", "method": {"name": "r²SCAN+rVV10 by independent particles, moved to HSE06's gap, without excitons, local fields, phonons or spin–orbit coupling", "program": "dft", "known_error": "In our tests on three crystals of molecules or rare-gas atoms the refractive index was 6 to 9% too high, partly because their relaxed cells are denser than the measured ones."}, "notes": ["Local fields, which are strong in a molecule or a molecular ion, would lower the index most along its bonds, and can halve the birefringence, though they hardly changed a carbonate's.", "The onsets rest on HSE06's gap, which is too narrow in such crystals, and leave out excitons, which lower a real edge and so take back much of that error, or reverse it. In our two tests, that gap lay 0.3 and 0.4 eV above the measured edge of absorption.", "Coordinates of k are in the reciprocal axes of the conventional cell.", "The remaining notes are on the crystal's structure and ground state.", "In a crystal of molecules, the gap in r²SCAN+rVV10 was typically 35 to 45% narrower than by G₀W₀ in our tests."], "values": {"refractive_index_at_long_wavelengths": 1.84, "electronic_permittivity": 3.39, "refractive_index_at_589_nm": 1.9, "refractive_index_at_589_nm_by_polarisation": {"at 52° from c": 1.52, "at 23° from a": 1.99, "at 31° from b": 2.15}, "birefringence_at_long_wavelengths": 0.547, "birefringence_at_589_nm": 0.628, "abbe_number": 18, "onset_of_direct_absorption_at_1_per_μm_eV": 4.08, "onset_above_band_gap_eV": 0.03, "onset_of_direct_absorption_at_10_per_μm_eV": 4.16, "direct_absorption_at_589_nm_per_μm": 0, "efficiency_of_an_ideal_solar_cell_0.5_μm_thick_by_direct_absorption_percent": 0.0}, "structure": {"cell": {"a": 6.678, "b": 6.759, "c": 8.209, "alpha": 99.3, "beta": 96.85, "gamma": 106.54}, "sites": [["C", "2i", 0.0279, 0.419, 0.0404], ["C", "2i", 0.0413, 0.8339, 0.7817], ["C", "2i", 0.101, 0.6871, 0.8586], ["C", "2i", 0.211, 0.3636, 0.0192], ["C", "2i", 0.2573, 0.2114, 0.0979], ["C", "2i", 0.3094, 0.5409, 0.5105], ["C", "2i", 0.3582, 0.391, 0.5905], ["C", "2i", 0.3943, 0.8047, 0.3257], ["C", "2i", 0.4499, 0.6502, 0.4188], ["H", "2i", 0.1394, 0.916, 0.702], ["H", "2i", 0.1612, 0.5744, 0.5166], ["H", "2i", 0.1941, 0.9613, 0.291], ["H", "2i", 0.2476, 0.6578, 0.8379], ["H", "2i", 0.2475, 0.3027, 0.6591], ["H", "2i", 0.3185, 0.4345, 0.9413], ["H", "2i", 0.3946, 0.1606, 0.0798], ["O", "2i", 0.2259, 0.8534, 0.3635], ["O", "2i", 0.4963, 0.8755, 0.222], ["N", "2i", 0.1349, 0.1159, 0.1973]], "relaxed_in": "r²SCAN+rVV10", "starting_structure": "a measured one from the Crystallography Open Database"}, "ground_state": {"method": "r²SCAN+rVV10", "program": "dft", "energy_above_hull_meV_per_atom": 194, "magnetic_order": "none"}, "notes_on_the_results": {"notes": ["Every transition is moved up by 0.75 eV, which makes the least direct gap 4.07 eV, as in HSE06. The band gap in HSE06 is 4.04 eV, and without phonons nothing is absorbed between the two.", "The transition across r²SCAN+rVV10's least direct gap, at the zone-boundary point k = (0.5, −0.5, 0), is forbidden or nearly so: its Kane energy 2|p|²/m is under 0.01 eV. The first transition at that point whose mean Kane energy is 1 eV or more lies 0.88 eV higher. But absorption is strong just above that gap, so the transition across the least direct gap doesn't describe the edge.", "Some polarisation reaches 1 per μm at 4.07 eV, and at 4.19 eV all of them do, a spread of 0.12 eV. The first polarisation lies at 4° from a and the last at 40° from b, 82° apart.", "Up to 11 eV, the mean ε₂, smoothed by 0.1 eV, has peaks of 6.0 at 4.9 eV, 3.7 at 6.2 eV, 1.7 at 7.7 eV and 1.1 at 9.0 eV."]}, "run_times": {"this_property": ["HSE06 single point with band energies (38 atoms, 18 k-points, bands at 6 k-points): 20 s on 16 vCPUs (AMD EPYC).", "r²SCAN+rVV10 single point with independent-particle optics (38 atoms, 60 k-points, 148 bands, k·p interpolation between the k-points): 28 s on 16 vCPUs (AMD EPYC).", "r²SCAN+rVV10 single point with independent-particle optics (38 atoms, 60 k-points, 1 k-point for the optics, 53 empty bands): 20 s on 16 vCPUs (AMD EPYC).", "Together these used 18 vCPU-minutes."]}}